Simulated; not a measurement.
{"formula": "GeO2", "space_group": "Fddd", "property": "electric field gradients and quadrupole couplings", "method": {"name": "r²SCAN", "program": "dft", "known_error": "In our tests on 74 crystals, 83 quadrupole couplings of various elements lay typically 10% from the measured ones, and within 25% four times in five, though small ones can be far off."}, "notes": ["The gradients are for atoms at rest. Vzz is the tensor's principal value of largest size. A coupling is the size of eQVzz/h, for the isotope's tabulated quadrupole moment Q (Stone, IAEA, INDC(NDS)-0833, 2021). A site's number counts its element's sites in the structure's order.", "The remaining notes are on the crystal's structure and ground state.", "The gap in r²SCAN is typically 20 to 30% too narrow, by our tests."], "structure": {"origin_choice": 2, "cell": {"a": 5.011, "b": 10.126, "c": 15.543}, "sites": [["Ge", "16g", 0.125, 0.125, 0.3126], ["O", "16c", 1, 0, 0], ["O", "16f", 0.125, 0.4465, 0.125]], "relaxed_in": "r²SCAN", "starting_structure": "a calculated one from the Alexandria database"}, "values": {"sites": {"Ge": {"Vzz_1e21_V_per_m2": -1.9, "asymmetry": 0.69, "isotope": "73Ge", "quadrupole_coupling_size_MHz": 9.0, "highest_NQR_line_MHz": 1.44}, "O1": {"Vzz_1e21_V_per_m2": 15.7, "asymmetry": 0.07, "Vzz_axis": "towards a neighbouring Ge", "isotope": "17O", "quadrupole_coupling_size_MHz": 9.69, "highest_NQR_line_MHz": 2.9}, "O2": {"Vzz_1e21_V_per_m2": 12.4, "asymmetry": 0.55, "Vzz_axis": "at 25° to its shortest bond (to Ge)", "isotope": "17O", "quadrupole_coupling_size_MHz": 7.7, "highest_NQR_line_MHz": 2.2}}}, "ground_state": {"method": "r²SCAN", "program": "dft", "energy_above_hull_meV_per_atom": 132, "magnetic_order": "none"}, "notes_on_the_results": {"notes": ["By Löwdin's projections, O1's p orbital along the axis of Vzz holds 1.48 electrons, and the two across it 1.84 each on average; O2's p orbital along the axis of Vzz holds 1.49 electrons, and the two across it 1.80 each on average. These counts move charge from anions to cations, so they compare only between sites with like neighbours, and to about 0.03 electron. In our tests such counts followed large changes of a gradient, but not always those of about 10%.", "The remaining notes are on the crystal's structure and ground state.", "The crystal lies 132 meV per atom above another structure of this formula, one from the Materials Project in space group P4_2/mnm."]}, "run_times": {"this_property": ["r²SCAN single point with electric field gradients (12 atoms, 192 k-points): 18 s on 4 vCPUs (Intel Xeon).", "r²SCAN single point (12 atoms, 192 k-points): 27 s on 4 vCPUs (Intel Xeon).", "Together these used 3.0 vCPU-minutes."]}}